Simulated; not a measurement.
{"formula": "C3H10Br3HgN", "space_group": "P2_1/c", "property": "Bader charges", "method": {"name": "r²SCAN+rVV10, with Bader's analysis of the density", "program": "our DFT code", "known_error": "In our tests on over 100 crystals, our DFT code's and VASP's mean charges of an element differed by 0.01 e in the median, and by about 0.3 e at most, in perchlorates, where our DFT code's match a calculation with all the electrons."}, "notes": ["Sites are numbered by element in the order of the structure's list, and are given only where an element's atoms differ by 0.05 e or more.", "A Bader charge is not an oxidation state: in a salt it's usually smaller, and in an alloy it also counts how the atoms share the space.", "Our own script averages the atoms' charges, and gives any maximum of the density on a bond between two like atoms of a non-metal or metalloid to those atoms.", "The values leave out spin–orbit coupling.", "The remaining notes are on the crystal's structure and ground state.", "In a crystal of molecules, the gap in r²SCAN+rVV10 was typically 35 to 45% narrower than by G₀W₀ in our tests."], "values": {"mean_charges_e": {"N": -1.08, "H": 0.12, "Hg": 0.69, "C": 0.24, "Br": -0.5}, "charges_of_unlike_sites_e": {"H1": 0.08, "H2": 0.08, "H3": 0.46, "H4": 0.08, "H5": 0.07, "H6": 0.08, "H7": 0.08, "H8": 0.08, "H9": 0.06, "H10": 0.08}, "mean_basin_volumes_Å3": {"N": 8.6, "H": 6.1, "Hg": 24.3, "C": 9.6, "Br": 38.0}}, "structure": {"cell": {"a": 8.563, "b": 14.456, "c": 7.96, "beta": 88.33}, "sites": [["N", "4e", 0.2325, 0.0462, 0.2325], ["H", "4e", 0.0702, 0.1125, 0.396], ["H", "4e", 0.1457, 0.1661, 0.1175], ["H", "4e", 0.1482, 0.0072, 0.1757], ["H", "4e", 0.1468, 0.0057, 0.472], ["H", "4e", 0.2654, 0.1072, 0.4684], ["H", "4e", 0.3056, 0.1122, 0.0075], ["H", "4e", 0.3382, 0.1759, 0.1956], ["H", "4e", 0.3554, 0.5704, 0.8181], ["H", "4e", 0.4075, 0.5331, 0.6105], ["H", "4e", 0.47, 0.0322, 0.2875], ["Hg", "4e", 0.2283, 0.7105, 0.382], ["C", "4e", 0.1738, 0.0696, 0.4052], ["C", "4e", 0.2574, 0.1315, 0.1303], ["C", "4e", 0.3773, 0.5106, 0.7378], ["Br", "4e", 0.0376, 0.676, 0.7382], ["Br", "4e", 0.175, 0.5383, 0.3304], ["Br", "4e", 0.4449, 0.7205, 0.0638]], "relaxed_in": "r²SCAN+rVV10", "starting_structure": "a calculated one from the Materials Project"}, "ground_state": {"method": "r²SCAN+rVV10", "program": "our DFT code", "energy_above_hull_meV_per_atom": 70, "magnetic_order": "none"}, "notes_on_the_results": {"notes": ["The basins leave out 4% of the cell, where the density is under 0.001 electrons per bohr³."]}, "run_times": {"this_property": ["Our DFT code, r²SCAN+rVV10 single point with Bader charges (72 atoms, 48 k-points): 54 s on 16 vCPUs (AMD EPYC)."]}}